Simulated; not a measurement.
{"formula": "CoCrS3", "space_group": "P2_1/m", "property": "electronic permittivity and Born charges", "method": {"name": "HSE06 perturbation theory, with the ions held, on the structure from r²SCAN, in its magnetic order", "program": "dft", "known_error": "In our tests of HSE06 on 15 magnetic insulators, beside four in which it gave no value or didn't finish, the electronic permittivity was typically 6% from the measured one, and no crystal's mean error was much over 10%, except in two compounds of Eu, whose values were 20 and 51% too high."}, "notes": ["The indices and the reflectance, at normal incidence, hold well below the gap and above the vibrations, and the polarisability is by Clausius and Mossotti's relation. A single permittivity is a mean over directions, and the single index and the reflectance follow from the mean electronic permittivity. The principal indices are listed lowest first, and the birefringence is their spread.", "Tensors have x along a and y in the plane of a and b, and a Born tensor is that of the atom at its site's listed position, with a row for each direction of the field. An element's sites are numbered in the structure's order.", "The structure's stability wasn't tested in HSE06.", "The remaining notes are on the crystal's structure and ground state.", "r²SCAN can choose the wrong magnetic order, or give one to a crystal that really has none."], "caution": "Some of these results are doubtful; see the notes after them.", "structure": {"cell": {"a": 5.876, "b": 3.365, "c": 8.476, "beta": 103.63}, "sites": [["Co", "2e", 0.2352, 0.25, 0.4884], ["Cr", "2e", 0.3565, 0.25, 0.8368], ["S", "2e", 0.5393, 0.25, 0.3567], ["S", "2e", 0.7367, 0.25, 0.0016], ["S", "2e", 0.9747, 0.25, 0.6422]], "relaxed_in": "r²SCAN", "starting_structure": "a calculated one from the Alexandria database"}, "values": {"electronic_permittivity": 11.3, "refractive_index": 3.37, "principal_refractive_indices": [3.102, 3.416, 3.568], "birefringence": 0.466, "reflectance_below_the_gap": 0.294, "electronic_polarisability_Å3_per_formula_unit": 15.1, "electronic_permittivity_tensor": [[10.5, 0, 1.0], [0, 12.7, 0], [1.0, 0, 10.8]], "born_charges_e": [{"site": "Co", "mean": 1.32, "tensor": [[1.95, 0, -0.4], [0, 1.86, 0], [0.17, 0, 0.14]]}, {"site": "Cr", "mean": 2.4, "tensor": [[1.03, 0, 0.72], [0, 2.62, 0], [0.56, 0, 3.55]]}, {"site": "S1", "mean": -1.81, "tensor": [[-1.13, 0, -0.01], [0, -2.75, 0], [0.22, 0, -1.55]]}, {"site": "S2", "mean": -1.31, "tensor": [[-0.7, 0, -0.18], [0, -1.53, 0], [-0.37, 0, -1.7]]}, {"site": "S3", "mean": -0.6, "tensor": [[-1.16, 0, -0.14], [0, -0.2, 0], [-0.59, 0, -0.44]]}]}, "ground_state": {"method": "r²SCAN", "program": "dft", "energy_above_hull_meV_per_atom": 66, "magnetic_order": "ferromagnetic", "kind_of_order_is_decided_in_this_method": false}, "notes_on_the_results": {"notes": ["Where the gap without exact exchange is narrow or closed, as it is here, HSE06's electronic permittivity can be far off.", "The remaining notes are on the crystal's structure and ground state.", "The magnetic order is undecided, since the lowest states are too close to rank with confidence.", "The gap depends on the order: in r²SCAN and on the same k-points, another state, with opposed spins and no net moment, has a gap that is 0.27 eV wider.", "Calculated moments can open a gap as narrow as this crystal's in one that is really a metal, as r²SCAN's do in TaSe₂, though a real gap may also be wider."]}, "run_times": {"this_property": ["HSE06 single point (10 atoms, 48 k-points, spin-polarised): 29 s on 16 vCPUs (Intel Xeon).", "HSE06 DFPT permittivity and Born charges with their ground state (10 atoms, 48 k-points, further k-points of its own for the field's response, spin-polarised): 7.1 min on 32 vCPUs (Intel Xeon).", "Together these used 3.9 vCPU-hours."]}}